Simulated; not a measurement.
{"formula": "SrCaCuGe3", "space_group": "Fmmm", "property": "electric field gradients and quadrupole couplings", "method": {"name": "r²SCAN", "program": "dft", "known_error": "In our tests on 74 crystals, 83 quadrupole couplings of various elements lay typically 10% from the measured ones, and within 25% four times in five, though small ones can be far off."}, "notes": ["The gradients are for atoms at rest. Vzz is the tensor's principal value of largest size. A coupling is the size of eQVzz/h, for the isotope's tabulated quadrupole moment Q (Stone, IAEA, INDC(NDS)-0833, 2021). A site's number counts its element's sites in the structure's order."], "caution": "Some of these results are doubtful; see the notes after them.", "values": {"sites": {"Sr": {"Vzz_1e21_V_per_m2": 0.33, "asymmetry": 0.92, "isotope": "87Sr", "quadrupole_coupling_size_MHz": 2.4, "highest_NQR_line_MHz": 0.371}, "Ca": {"Vzz_1e21_V_per_m2": -0.34, "asymmetry": 0.53, "isotope": "43Ca", "quadrupole_coupling_size_MHz": 0.337, "highest_NQR_line_MHz": 0.07}, "Cu": {"Vzz_1e21_V_per_m2": 4.18, "asymmetry": 0.03, "Vzz_axis": "along b", "isotope": "63Cu", "quadrupole_coupling_size_MHz": 22.3, "highest_NQR_line_MHz": 11.1}, "Ge1": {"Vzz_1e21_V_per_m2": 7.61, "asymmetry": 0.64, "isotope": "73Ge", "quadrupole_coupling_size_MHz": 36.1, "highest_NQR_line_MHz": 5.81}, "Ge2": {"Vzz_1e21_V_per_m2": 5.83, "asymmetry": 0.42, "isotope": "73Ge", "quadrupole_coupling_size_MHz": 27.6, "highest_NQR_line_MHz": 4.54}}}, "structure": {"cell": {"a": 8.336, "b": 9.018, "c": 14.506}, "sites": [["Sr", "8f", 0.25, 0.25, 0.25], ["Ca", "8h", 0, 0.2421, 0], ["Cu", "8i", 0, 0, 0.3332], ["Ge", "8i", 0, 0, 0.168], ["Ge", "16n", 0.2409, 0, 0.4164]], "relaxed_in": "r²SCAN", "starting_structure": "a calculated one from the Open Quantum Materials Database"}, "ground_state": {"method": "r²SCAN", "program": "dft", "energy_above_hull_meV_per_atom": 13, "magnetic_order": "none"}, "notes_on_the_results": {"notes": ["By Löwdin's projections, Cu's d orbitals hold 9.73 electrons, and dxy + dx²−y² − (dxz + dyz)/2 − dz² is −0.05, with z along the axis of Vzz. These counts move charge from anions to cations, so they compare only between sites with like neighbours, and to about 0.03 electron. A positive imbalance makes Vzz more positive, but uneven p orbitals, which aren't counted, often outweigh it.", "At Sr, Ca, Ge1 and Ge2, a coarser mesh of k-points may change the gradient by up to a quarter, or by 0.04 × 10²¹ V/m² where it is small.", "Where the asymmetry is near 1, Vzz's sign and axis say little.", "The remaining notes are on the crystal's structure and ground state.", "Another structure of this formula, one from OQMD in space group Fmmm too but with its atoms arranged differently, lies 12 meV per atom below the crystal."]}, "run_times": {"this_property": ["r²SCAN single point with electric field gradients, 2 runs (12 atoms): 12 s (360 k-points) and 29 s (720 k-points) on 16 vCPUs.", "r²SCAN single point (12 atoms, 360 k-points): 15 s on 16 vCPUs (AMD EPYC).", "Together these used 15 vCPU-minutes."]}}